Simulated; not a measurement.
{"formula": "Rh4SiSb3", "space_group": "Pm", "property": "plasma frequency and Fermi velocity", "method": {"name": "r²SCAN", "program": "The DFT code and BoltzTraP2 26.3.1", "known_error": "In our tests on 28 metals, its plasma frequencies missed the measured ones by 13% in the median and were mostly too high, most of all in the magnets Fe and FeSn, at 1.7 and 2.6 times the measured."}, "notes": ["BoltzTraP2 interpolated the bands from 399 irreducible k-points. The sums over the Fermi surface are at 300 K, without spin–orbit coupling. The plasma frequency is Drude's, unscreened. All electrons are taken to have one mean free path λ, which isn't calculated. Correlations that make electrons heavier are left out."], "structure": {"cell": {"a": 5.825, "b": 3.773, "c": 6.364, "beta": 90.47}, "sites": [["Rh", "1a", 0, 0, 0], ["Rh", "1a", 0.4854, 0, 0.8687], ["Rh", "1b", 0.0049, 0.5, 0.366], ["Rh", "1b", 0.4778, 0.5, 0.4581], ["Si", "1a", 0.2849, 0, 0.2666], ["Sb", "1a", 0.789, 0, 0.5794], ["Sb", "1b", 0.1823, 0.5, 0.7656], ["Sb", "1b", 0.6766, 0.5, 0.0902]], "relaxed_in": "r²SCAN", "starting_structure": "a calculated one from the Open Quantum Materials Database"}, "values": {"plasma_frequency_eV": 3.18, "rms_fermi_velocity_1e5_m_per_s": 4.46, "resistivity_times_mean_free_path_1e-16_ohm_m2": 24.5, "lowest_plasma_frequency_eV": 2.71, "highest_plasma_frequency_eV": 3.8, "resistivity_times_mean_free_path_along_best_axis_1e-16_ohm_m2": 18.8, "resistivity_times_mean_free_path_along_worst_axis_1e-16_ohm_m2": 31.7}, "ground_state": {"method": "r²SCAN", "program": "dft", "energy_above_hull_meV_per_atom": 59, "magnetic_order": "none"}, "notes_on_the_results": {"notes": ["The plasma frequency is 3.80 eV along b, 2.91 at 4° from c and 2.71 at 4° from the normal to the bc plane, with a root mean square of 3.18. On their own k-mesh, these sums have 0.34 states per eV and atom at the Fermi level.", "The resistivity times λ is 18.8 × 10⁻¹⁶ Ω m² along b, 26.6 at 11° from c and 31.7 at 11° from the normal to the bc plane, with a harmonic mean of 24.5."]}, "run_times": {"this_property": ["r²SCAN single point with band energies, 3 runs (8 atoms, 320 k-points): from 13 s (bands at 147 k-points) to 20 s (bands at 320 k-points) on 16 vCPUs (AMD EPYC), summing to 52 s.", "BoltzTraP2, band interpolation and Boltzmann transport, 2 runs (8 atoms, 4 bands): 3 s (147 irreducible k-points) and 4 s (399 irreducible k-points) on 4 vCPUs (AMD EPYC).", "Together these used 14 vCPU-minutes."]}}